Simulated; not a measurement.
{"formula": "ZrAg", "space_group": "P4/nmm", "property": "relaxed structure and ground state", "method": {"name": "LDA", "program": "dft", "in_general": "The crystal is relaxed with density functional theory in a plane-wave PAW code, using LDA, the local density approximation, with spin. DFT starts from a learned potential's guess (PET-MAD or PET-OMat) where that lies near the starting structure, and from the starting structure too where the guess goes far. A few collinear magnetic orders are tried wherever a moment survives, and the relaxation keeps the starting symmetry unless such an order lowers it. All this is at 0 K, for perfectly ordered crystals, without zero-point energy, spin–orbit coupling, a Hubbard U or long-range dispersion forces.", "caveats": ["Its PAW files were made for PBE, and in tests two programs' LDA formation energies typically differed by 0.01 eV per atom, and by 0.02 in oxides."]}, "values": {"volume_Å3_per_atom": 18.81, "density_g_per_cm3": 8.79, "formation_energy_eV_per_atom": -0.162, "band_gap_eV": 0.0, "magnetic_order": "none"}, "structure": {"origin_choice": 2, "cell": {"a": 3.416, "c": 6.449}, "sites": [["Zr", "2c", 0.25, 0.25, 0.1452], ["Ag", "2c", 0.25, 0.25, 0.613]], "relaxed_in": "LDA", "starting_structure": "a measured one from the Crystallography Open Database", "before_relaxation": {"space_group": "P4/nmm", "origin_choice": 2, "cell": {"a": 3.468, "c": 6.603}, "sites": [["Zr", "2c", 0.25, 0.25, 0.145], ["Ag", "2c", 0.25, 0.25, 0.605]]}}, "measured": ["Measured at an unlisted temperature: a = 3.468 Å and c = 6.603 Å (Acta Chemica Scandinavica, 1952; COD 1509569). The relaxed volume is 5.2% smaller. In the measured cell, the relaxed fractional coordinates put every atom within 0.06 Å of its measured place."], "notes_on_the_results": {"notes": ["Relaxed ZrAg: space group P4/nmm, 4 atoms in the primitive cell, 18.81 Å³ per atom, 8.79 g/cm³", "Neighbours: Zr has 6 Ag (4 at 2.88, 1 at 3.02 and 1 at 3.43 Å) and 8 Zr (4 at 3.06 and 4 at 3.42 Å). Ag has 4 Ag at 2.82 Å and 6 Zr (4 at 2.88, 1 at 3.02 and 1 at 3.43 Å) [4 more Ag at 3.42 Å].", "Formation energy: −0.162 eV per atom, from ω-Zr (space group P6/mmm; LDA puts this form 15 meV per atom lower than hcp Zr) and fcc Ag (space group Fm-3m).", "Magnetism: no moments. No lower state came from starting with parallel spins.", "Band gap (LDA): none, so it is a metal. The density of states at the Fermi level, averaged over about 0.1 eV, is 0.56 per eV per atom."]}, "run_times": {"this_calculation": ["LDA single point, 4 runs (4 atoms): from 4 s (400 k-points, light settings) to 6 s (400 k-points, spin-polarised, light settings) on 4 vCPUs (AMD EPYC), summing to 20 s.", "LDA relaxation, 2 runs (4 atoms): 8 s (486 k-points, 7 steps) and 19 s (2,744 k-points, 5 steps) on 4 vCPUs (AMD EPYC).", "LDA single point with band energies (4 atoms, 576 k-points, bands at 270 k-points): 8 s on 4 vCPUs (AMD EPYC).", "Together these used 3.7 vCPU-minutes."]}}